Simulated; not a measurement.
{"formula": "La2NiPuO8", "space_group": "P-1", "property": "relaxed structure and formation energy", "method": {"name": "r²SCAN+U (U = 2.4 eV on Ni)", "program": "dft", "known_error": "On oxides and halides with a U in our tests, it missed measured formation enthalpies by 0.03 eV per atom and volumes by 1% on average."}, "notes": ["A learned potential took the relaxation's first steps, and DFT finished it. No distortion of lower symmetry was looked for, except any that an order of spins or orbitals brings, so the crystal may be unstable against one.", "The values with spin–orbit coupling rest on a further run, with no atom moved and the spins started along c. All the others leave it out. With Pa to Cm we haven't tested the coupling's effect on the formation energy against measurement, and it can differ much between functionals and between programs.", "The hull is built from a list of measured and predicted phases of these elements, in the same method. Most of those were relaxed by a learned potential and then loosely by DFT, which in a few left the potential's cell as it was.", "The energies of the metals with a U, and of O₂, F₂ and Cl₂, each have a shift that is fitted to measured formation enthalpies.", "The density takes Pu's mass number as 244.", "A label such as O1 counts that element's sites, in the structure's order.", "Our list of phases has no other structure of this formula, so none was compared.", "A partly filled 5f shell has several states in r²SCAN, and a calculation can end in one that is up to 0.1 eV per atom above the lowest, with another gap and another ranking of the magnetic orders.", "The moments on plutonium are the spins alone, without the orbital moment, which opposes the spin and is usually as large or larger. The real moments on plutonium, and their order, may be quite different, or they may vanish.", "Plutonium has no stable isotope, so this crystal is radioactive.", "r²SCAN+U can choose the wrong magnetic order, or give one to a crystal that really has none."], "caution": "Some of these results are doubtful; see the notes after them.", "structure": {"cell": {"a": 4.399, "b": 5.301, "c": 7.568, "alpha": 79.09, "beta": 84.45, "gamma": 79.71}, "sites": [["La", "2i", 0.4519, 0.4294, 0.7707], ["Ni", "1a", 0, 0, 0], ["Pu", "1b", 0, 0, 0.5], ["O", "2i", 0.0256, 0.1731, 0.7576], ["O", "2i", 0.1009, 0.2794, 0.3299], ["O", "2i", 0.3162, 0.7525, 0.9565], ["O", "2i", 0.4015, 0.7801, 0.4929]], "relaxed_in": "r²SCAN+U (U = 2.4 eV on Ni)", "before_relaxation": {"source": "a calculated one from the Alexandria database", "space_group": "P-1", "cell": {"a": 4.446, "b": 5.351, "c": 7.57, "alpha": 80.06, "beta": 85.19, "gamma": 79.7}, "sites": [["La", "2i", 0.4547, 0.4369, 0.7683], ["Ni", "1a", 0, 0, 0], ["Pu", "1b", 0, 0, 0.5], ["O", "2i", 0.0357, 0.1714, 0.757], ["O", "2i", 0.0997, 0.2805, 0.3294], ["O", "2i", 0.318, 0.7477, 0.9613], ["O", "2i", 0.4024, 0.7793, 0.4924]]}}, "values": {"formation_energy_eV_per_atom": -2.685, "energy_above_hull_meV_per_atom": 130, "band_gap_eV": 1.1, "gap_is_direct": false, "least_direct_gap_eV": 1.26, "density_g_per_cm3": 6.92, "volume_Å3_per_atom": 14.18, "magnetic_order": "ferromagnetic", "kind_of_order_is_decided_in_this_method": false, "net_moment_μB_per_formula_unit": 2.0, "formation_energy_with_spin_orbit_eV_per_atom": -2.731, "band_gap_with_spin_orbit_eV": 1.05, "dimensions_of_bonding": 3, "is_polar": false, "nearest_neighbours_Å": {"Ni–O": 1.79, "Pu–O": 1.86, "La–O": 2.35}, "neighbours": {"La": "8 O at 2.35 to 2.73 Å and 2 Ni at 3.37 and 3.41 Å", "Ni": "4 O (2 at 1.79 and 2 at 1.89 Å) and 4 La (2 at 3.37 and 2 at 3.41 Å) [NiO₄ square]", "Pu": "6 O (2 at 1.86, 2 at 1.94 and 2 at 2.33 Å) [PuO₆ octahedron, uneven bonds, angles 80 to 100°; 2 more O at 3.07 Å]", "O1": "1 Ni at 1.89 Å, 1 Pu at 2.33 Å and 2 La at 2.52 and 2.65 Å", "O2 and O4": "1 Pu at 1.86 to 1.94 Å and 2 La at 2.44 to 2.73 Å", "O3": "1 Ni at 1.79 Å and 2 La at 2.35 and 2.38 Å"}, "shortest_distances_of_other_pairs_Å": {"La–Pu": 3.69, "La–La": 3.76, "Ni–Pu": 3.78}, "lowest_mixture_of_other_formulas": [{"formula": "LaPuO4", "space_group": "R-3m", "share_of_atoms": 0.5, "formation_energy_eV_per_atom": -3.565, "structure_is_by_analogy": true}, {"formula": "LaNiO3", "space_group": "R-3c", "share_of_atoms": 0.417, "formation_energy_eV_per_atom": -2.478, "structure_is_from": "the Materials Project"}, {"formula": "O2", "share_of_atoms": 0.083}], "energy_above_that_mixture_meV_per_atom": 130}, "notes_on_the_results": {"notes": ["The lowest orders that were compared lie within 1 meV per magnetic atom of each other, so in this method the crystal would order only below about 10 K, if at all, unless other pairs of spins couple more strongly.", "Through its 8 O, La shares edges with 4 La, 1 Ni and 2 Pu, and corners with 2 Ni and 2 Pu. Through its 4 O, Ni shares edges with 2 La, and corners with 4 La and 2 Pu. Through its 6 O, Pu shares edges with 4 La, and corners with 4 La and 2 Ni.", "The formation energy is relative to double hcp La, Ni's fitted energy, distorted δ-Pu (not its usual form, antiferromagnetic in r²SCAN, unlike the real metal) and O₂'s fitted energy.", "The magnetic order is undecided, since the lowest states are too close to rank with confidence.", "The gap depends on the order: in r²SCAN+U and on the same k-points, another state, with opposed spins and no net moment, has a gap that is 0.14 eV wider.", "Occupations of the d shells' natural orbitals, out of 1 for each spin, with U = 2.4 eV on Ni: Ni, majority 1.00 × 2, 0.99, 0.97, 0.60 and minority 0.99 × 2, 0.96, 0.43, 0.23.", "The electrons with a U may settle in several states, and this is the lowest that a search found in this cell.", "The band gap runs from the top of the valence bands at a point near k = (0.19, 0.5, 0.33) in the minority spin to the bottom of the conduction bands at the zone-boundary point k = (0.5, 0.5, 0.5) in the other. The least direct gap within one spin lies at a point near k = (0.43, 0.56, 0.42). r²SCAN puts the filled 5f levels of plutonium too high and the empty ones too low, so the real gap may be much wider than r²SCAN's, as it was by 1.5 to 2 eV in our tests of three dioxides. Here k is in the reciprocal axes of the conventional cell."]}, "run_times": {"relaxation_and_ground_state": ["The learned potential PET-OMat, first guess at the structure, which DFT may not use (12 atoms): 11 s on 4 vCPUs (AMD EPYC).", "r²SCAN+U single point, 9 runs (12 atoms): from 16 s (36 k-points, spin-polarised, light settings) to 91 s (60 k-points, spin-polarised) on 4 vCPUs (Intel Xeon), summing to 8.5 min.", "r²SCAN+U single point, 39 runs (spin-polarised): from 11 s (24 atoms, 32 k-points, light settings) to 11 min (48 atoms, 16 k-points, light settings) on 16 vCPUs, summing to 56 min.", "r²SCAN+U search for the lowest filling of the orbitals, 3 runs (12 atoms, 18 k-points, spin-polarised, light settings): 14 to 63 s each on 4 vCPUs (Intel Xeon), summing to 2.1 min.", "r²SCAN+U relaxation (12 atoms, 60 k-points, spin-polarised, 8 steps): 78 s on 16 vCPUs (Intel Xeon).", "r²SCAN+U single point with band energies, 4 runs (12 atoms, 256 k-points, spin-polarised): from 59 s to 2.8 min (both of those: bands at 15 k-points) on 16 vCPUs (Intel Xeon), summing to 6.6 min.", "r²SCAN+U single point with band energies (12 atoms, 40 k-points, bands at 20 k-points, spin-polarised): 33 s on 4 vCPUs (Intel Xeon).", "r²SCAN+U+SOC single point with band energies (12 atoms, 40 k-points, bands at 20 k-points): 64 s on 16 vCPUs (Intel Xeon).", "Together these used 18 vCPU-hours."]}}